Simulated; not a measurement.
{"formula": "Fe2Si2O7", "space_group": "P2_1/c", "property": "Bader charges", "method": {"name": "r²SCAN+U (U = 2.5 eV on Fe), with Bader's analysis of the density", "program": "our DFT code", "known_error": "In our tests on over 100 crystals, our DFT code's and VASP's mean charges of an element differed by 0.01 e in the median, and by about 0.3 e at most, in perchlorates, where our DFT code's match a calculation with all the electrons."}, "notes": ["Sites are numbered by element in the order of the structure's list, and are given only where an element's atoms differ by 0.05 e or more.", "A Bader charge is not an oxidation state: in a salt it's usually smaller, and in an alloy it also counts how the atoms share the space.", "Our own script averages the atoms' charges, and gives any maximum of the density on a bond between two like atoms of a non-metal or metalloid to those atoms.", "The remaining notes are on the crystal's structure and ground state.", "In our tests on oxides, the gap in r²SCAN with a U missed measured ones by 0.5 eV on average, and was about as often too wide as too narrow.", "r²SCAN+U can choose the wrong magnetic order, or give one to a crystal that really has none."], "structure": {"cell": {"a": 5.191, "b": 12.852, "c": 10.658, "beta": 110.75}, "sites": [["Fe", "4e", 0.0795, 0.0526, 0.3896], ["Fe", "4e", 0.4076, 0.0038, 0.1721], ["Si", "4e", 0.1583, 0.6319, 0.4008], ["Si", "4e", 0.3471, 0.639, 0.9357], ["O", "4e", 0.1473, 0.5767, 0.0004], ["O", "4e", 0.1604, 0.1118, 0.1228], ["O", "4e", 0.2103, 0.7475, 0.8714], ["O", "4e", 0.2241, 0.5637, 0.2812], ["O", "4e", 0.3237, 0.5504, 0.8198], ["O", "4e", 0.3464, 0.1515, 0.4584], ["O", "4e", 0.369, 0.5958, 0.5441]], "relaxed_in": "r²SCAN+U (U = 2.5 eV on Fe)", "starting_structure": "a calculated one from the Open Quantum Materials Database"}, "values": {"mean_charges_e": {"Fe": 1.93, "Si": 3.33, "O": -1.5}, "charges_of_unlike_sites_e": {"O1": -1.48, "O2": -1.47, "O3": -1.68, "O4": -1.48, "O5": -1.49, "O6": -1.46, "O7": -1.48}, "mean_basin_volumes_Å3": {"Fe": 9.4, "Si": 2.8, "O": 17.8}}, "ground_state": {"method": "r²SCAN+U", "program": "our DFT code", "energy_above_hull_meV_per_atom": 124, "magnetic_order": "antiferromagnetic"}, "notes_on_the_results": {"notes": ["The basins leave out 10% of the cell, where the density is under 0.001 electrons per bohr³."]}, "run_times": {"this_property": ["Our DFT code, r²SCAN+U single point with Bader charges (44 atoms, 60 k-points, spin-polarised): 2.6 min on 16 vCPUs (Intel Xeon)."]}}